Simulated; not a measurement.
{"material": "amorphous Al oxynitride with 50% N", "nominal_atomic_percent": {"Al": 45.45, "N": 27.27, "O": 27.27}, "how_its_cells_were_made": "The learned potential PET-MAD-S 1.6 cooled 6 melts of about 99 atoms (starting temperature 3400 to 3700 K) at 74 to 82 K/ps, with its pressure corrected to DFT's, to 45% of their starting temperature, and then to 300 K in a few ps. VASP, in r²SCAN+rVV10 without spin, then relaxed each glass's atoms and volume at 0 K. Springs kept the hot anions from pairing. So fast a quench leaves more disorder than a real glass has, and the composition may really crystallise or unmix.", "cell": "Number 3 of 6. One cell's values scatter about the glass's.", "atoms_in_the_cell": {"Al": 45, "N": 27, "O": 27}, "structure": {"method": "A learned potential's quench, last relaxed in r²SCAN+rVV10 by our DFT code.", "cubic_cell_side_angstrom": 10.283, "positions_angstrom": {"Al": [[8.76, 3.12, 6.75], [0.02, 7.22, 7.32], [9.07, 9.15, 1.75], [8.74, 6.05, 2.28], [5.25, 2.19, 3.33], [4.22, 6.6, 7.24], [5.95, 4.79, 2.64], [0.79, 2.51, 0.37], [9.45, 0.06, 6.42], [4.13, 9.72, 4.26], [7.76, 9.43, 8.99], [4.06, 2.75, 0.85], [9.23, 7.92, 4.6], [1.67, 8.46, 1.34], [0.55, 2.37, 4.72], [0.28, 5.14, 4.73], [2.29, 9.53, 7.01], [2.74, 7.46, 9.22], [8.74, 1.71, 9.44], [8.44, 1.88, 2.32], [4.95, 4.68, 9.5], [6.46, 8.0, 3.04], [4.27, 8.97, 1.16], [6.3, 1.24, 5.86], [0.13, 9.78, 9.1], [4.2, 1.99, 7.83], [1.1, 2.0, 7.76], [2.81, 0.43, 9.72], [4.92, 6.19, 4.7], [8.01, 3.6, 4.28], [3.12, 4.09, 3.72], [2.59, 1.08, 2.42], [6.79, 8.84, 6.02], [2.67, 4.35, 6.39], [1.12, 5.39, 1.67], [5.65, 4.09, 5.96], [7.19, 6.69, 7.43], [5.0, 9.46, 8.31], [9.79, 6.97, 9.89], [1.81, 5.0, 9.04], [2.09, 7.39, 5.31], [3.99, 6.11, 1.69], [1.11, 9.77, 3.95], [6.24, 0.34, 0.92], [8.19, 4.97, 9.23]], "N": [[0.46, 9.12, 7.36], [1.09, 6.69, 8.76], [3.59, 8.33, 7.75], [1.25, 4.26, 0.31], [8.84, 6.37, 8.18], [0.5, 9.43, 2.3], [0.35, 6.86, 5.39], [10.15, 1.85, 6.36], [4.96, 4.23, 4.19], [2.67, 0.94, 7.85], [4.86, 4.54, 1.1], [2.51, 9.14, 5.15], [5.03, 0.97, 4.61], [3.25, 6.08, 5.68], [1.67, 3.88, 4.87], [6.55, 8.49, 7.89], [5.81, 5.95, 6.36], [3.27, 7.48, 0.75], [2.45, 1.7, 0.71], [3.59, 5.65, 8.7], [0.3, 1.39, 9.28], [5.31, 6.58, 2.92], [9.11, 8.76, 10.11], [8.33, 7.76, 2.92], [7.09, 2.95, 5.9], [3.33, 9.69, 2.56], [4.57, 10.06, 9.99]], "O": [[9.18, 4.37, 5.51], [4.18, 3.38, 6.7], [8.67, 5.71, 0.53], [9.38, 2.53, 3.68], [7.27, 0.7, 9.85], [9.86, 9.56, 4.84], [5.43, 0.78, 7.4], [5.6, 8.52, 4.67], [7.62, 5.04, 3.21], [7.62, 0.07, 5.77], [0.57, 6.99, 1.14], [1.52, 1.21, 3.85], [9.22, 2.43, 0.85], [6.5, 5.25, 8.91], [6.98, 2.72, 3.04], [1.74, 9.26, 9.92], [10.2, 5.28, 2.99], [7.92, 0.26, 2.03], [2.62, 5.45, 2.67], [3.49, 2.64, 2.8], [1.62, 3.77, 7.72], [5.32, 1.67, 1.57], [4.5, 2.91, 9.33], [8.01, 7.61, 5.84], [8.54, 3.32, 8.54], [8.72, 0.28, 8.06], [5.98, 8.98, 1.65]]}}, "density": {"method": "The volume that VASP's r²SCAN+rVV10 gave after the learned potential's quench.", "known_error": "It was 4% from the measured density (root mean square) in 45 oxide glasses and dense films.", "g_per_cm3": 3.09}, "thermal_conductivity": {"method": "Calculated by the harmonic theory of Allen and Feldman, in r²SCAN+rVV10 without spin, by our plane-wave PAW DFT code. That relaxed the cell's atoms again at its volume, to 0.003 eV/Å, and found its force constants by perturbation theory, at 500 eV and Γ. They were interpolated to 4×4×4 wavevectors, with the long-ranged forces of the Born charges. A mode's diffusivity sums its couplings to the others by the heat flux, and we gave that sum's delta function a Gaussian's standard deviation of 1.7 meV, which is four spacings of the lower half of the modes. The modes have Bose–Einstein statistics, and the structure is frozen at every temperature. Anharmonicity, the long free paths of sound waves, any electrons' heat and a film's interfaces are left out.", "known_error": "It usually reads low, and it failed its check on films. For about 55 bulk oxide glasses at room temperature, it gave a median 0.8 of the measured value, and 0.65 to 1.1 for eight in ten. About a quarter of those were measured as diffusivities, which we multiplied by our own heat capacities. For 19 oxide and nitride films the median was 0.8 too, but that range was 0.5 to 1.6, and it predicted the changes between one laboratory's films no better than assuming none. In–Zn and In–Ga–Zn oxides read 0.45 to 0.75, and no oxide of Hf or Zr could be checked. Other temperatures are nearly unchecked, and the cold values can be much lower still, as Si₃N₄'s was at 100 K.", "cautions": ["Some of these results are doubtful; see the notes after them."], "at_300_k_w_per_m_k": 1.61, "along_x_y_and_z_at_300_k_w_per_m_k": [1.63, 1.55, 1.65], "by_temperature_w_per_m_k": {"100 K": 0.57, "150 K": 0.944, "200 K": 1.24, "250 K": 1.45, "300 K": 1.61, "400 K": 1.81, "500 K": 1.93, "600 K": 2.0}, "notes_on_the_results": {"cautions": ["In this cell, halving or doubling the Gaussian changes the value at 100 K by 14%."]}}, "dielectric_response": {"method": "Perturbation theory in r²SCAN+rVV10 by our DFT code, on a shifted 2×2×2 mesh, with the ions' part from the harmonic modes at Γ. One soft mode can dominate that part in a cell.", "known_error": "These weren't themselves checked against measurements. In 356 oxide cells both constants were a median 2% above those of a method in VASP, whose static constant erred by about 25% against measured oxides. That one was 1.6 to 1.8 times too high for five of nine films with much La or Zr, and only 0.4 to 0.6 of the four highest measured constants, those of Nb₂O₅, SrTa₂O₆, LaLuO₃ and a bismuth borate.", "electronic_dielectric_constant": 3.57, "static_dielectric_constant": 9.86, "mean_born_charges_e": {"Al": 2.65, "N": -2.35, "O": -2.06}}, "run_times": ["r²SCAN+rVV10 relaxation, perturbation theory with a field and Allen–Feldman sums in our DFT code (99 atoms): 272 s on 16 vCPUs (AMD EPYC)."]}